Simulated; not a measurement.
{"formula": "Bi12RuO20", "space_group": "I23", "property": "large polarons", "method": {"name": "r²SCAN, by Fröhlich's model and Feynman's solution of it, from the band masses, the Born charges and the vibrations at Γ", "program": "dft", "known_error": "In our tests on six simple semiconductors and halides, the electrons' coupling lay within 20% of the value that follows from measurements in five (listed by Devreese, arXiv:cond-mat/0004497) and was half of it in CuCl (whose measured phonon we took from memory), and holes, edges of d or f bands and compounds of Pb, Bi or Po weren't tested."}, "notes": ["Spin–orbit coupling is left out. Where an edge is made of the levels of Bi, other than s levels, it can change that carrier's mass severalfold, and the other values change with the mass.", "Masses are in electron masses, at the polar phonons' energy from each band edge, and α is the Fröhlich coupling. The model leaves out short-range forces, which can trap a carrier whatever its α.", "Here k is in the reciprocal vectors of the cell that is given.", "The remaining notes are on the crystal's structure and ground state.", "The gap in r²SCAN is typically 20 to 30% too narrow, by our tests.", "With spin–orbit coupling a gap in r²SCAN is usually too narrow, so it needn't be nearer the real one than the gap without."], "caution": "Some of these results are doubtful; see the notes after them.", "values": {"electron_frohlich_coupling": null, "electron_polaron_binding_meV": null, "electron_polaron_mass_m_e": null, "hole_frohlich_coupling": null, "hole_polaron_binding_meV": null, "hole_polaron_mass_m_e": null, "mean_longitudinal_polar_phonon_meV": null}, "structure": {"cell": {"a": 10.234}, "sites": [["Bi", "24f", 0.0166, 0.176, 0.3199], ["Ru", "2a", 0, 0, 0], ["O", "8c", 0.192, 0.192, 0.192], ["O", "8c", 0.3938, 0.3938, 0.3938], ["O", "24f", 0.0117, 0.3663, 0.7458]], "relaxed_in": "r²SCAN", "starting_structure": "a calculated one from the Materials Project"}, "ground_state": {"method": "r²SCAN", "program": "dft", "energy_above_hull_meV_per_atom": 41, "magnetic_order": "none"}, "notes_on_the_results": {"notes": ["A vibration at Γ is imaginary, at 40i cm⁻¹, so the crystal would distort. That vibration's kinetic energy is 56% Bi, 25% O and 19% Ru.", "ε∞ is 6.44. What follows is for the undistorted crystal, and leaves out any vibration that stays imaginary with the long wave's own field. By the others, 1/ε∞ − 1/ε₀, as a mean over directions, is 0.222, which is over 1/ε∞, as it can be only in an unstable crystal. The longitudinal polar modes that screen most lie between 3 and 76 meV. One mean stands for them only roughly. Of all this, only ε∞ counts as a value.", "Electrons, at H: the conductivity mass is 1.2, and α uses ⟨√m⟩² = 1.4, over 2 bands. Summed over the polar modes, α is 9.67, and with a mean phonon of 15 meV the length √(ħ/2mω) is 13.4 Å. The polaron is bound by 198 meV, and its mass is 240. With the band's anisotropy, the coupling is taken to add to the polaron's mass as α = 11.27 would in a round band. The bands' mixing, which is left out, would make the polaron heavier. By direction and band, the masses run from about 0.44 to 8.8 or more, so one mass stands for them only roughly. The polaron's binding and mass are unsure, since so strongly coupled a carrier may well trap itself and hop, which a large polaron's model doesn't describe. None of these numbers for the electrons counts as a value, since the crystal would distort.", "Holes, at P: the conductivity mass is 5.6, and α uses ⟨√m⟩² = 4.1. Summed over the polar modes, α is 16.70, and with a mean phonon of 15 meV the length √(ħ/2mω) is 7.7 Å. The polaron is bound by 502 meV, and its mass is 7600. The polaron's binding and mass are unsure, since so strongly coupled a carrier may well trap itself and hop, which a large polaron's model doesn't describe. None of these numbers for the holes counts as a value, since the crystal would distort, and since in r²SCAN another valley at a point near k = (0.78, 0, 0), or a flat stretch of the band, lies within 0.05 eV of their edge, and the model leaves that out.", "With so narrow a calculated gap, ε∞ and a light band's mass can be far off, and the polarons' values with them.", "The remaining notes are on the crystal's structure and ground state.", "The ground state's band edges weren't searched for again with spin–orbit coupling, so its gap with that may be too wide."]}, "run_times": {"this_property": ["r²SCAN DFPT Γ-point phonons, permittivity and Born charges with their ground state (33 atoms, 4×4×4 k-mesh, further k-points of its own for the field's response): 9 s on one H100 GPU.", "r²SCAN single point with band energies, 4 runs (33 atoms, 3×3×3 k-mesh): from 12 s (bands at 10 k-points) to 48 s (bands at 56 k-points) on 16 vCPUs (AMD EPYC), summing to 1.7 min.", "Together these used 27 vCPU-minutes and 9 s of an H100."]}}